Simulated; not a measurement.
{"formula": "Li3SbO4", "space_group": "P2/c", "property": "effective masses", "method": {"name": "r²SCAN without spin–orbit coupling or phonons, as the bare bands' conductivity masses, averaged over each edge's carriers at 300 K", "program": "The DFT code and BoltzTraP2 26.3.1", "known_error": "In our tests against HSE06 with spin–orbit coupling, r²SCAN's mean masses were 8% off for the electrons of 12 semiconductors and 13% off for the holes of nine, which were mostly too light."}, "notes": ["A carrier's mass is the harmonic mean over directions.", "The distance to the next band is the least at one k-point, among the states within 0.1 eV of the edge.", "Coordinates of k are in the reciprocal axes of the conventional cell.", "The remaining notes are on the crystal's structure and ground state.", "The gap in r²SCAN is typically 20 to 30% too narrow, by our tests."], "values": {"electron_mass_mₑ": 0.6, "electron_masses_by_direction_mₑ": {"at 2° from the normal to the ab plane": 0.55, "along b": 0.57, "at 2° from a": 0.71}, "electron_density_of_states_mass_mₑ": 0.59, "effective_density_of_conduction_states_at_300_K_per_cm3": 1.1e+19, "conduction_bottom_at": "Γ", "distance_to_the_next_conduction_band_eV": 2.1, "hole_mass_mₑ": 2.8, "hole_masses_by_direction_mₑ": {"at 9° from [101]": 1.4, "along b": 5.0, "at 9° from [10−1]": 6.8}, "hole_density_of_states_mass_mₑ": 8.2, "effective_density_of_valence_states_at_300_K_per_cm3": 5.9e+20, "valence_top_at": "zone-boundary point k = (0, 0.5, 0)", "distance_to_the_next_valence_band_eV": 0.0}, "structure": {"cell": {"a": 5.113, "b": 6.079, "c": 5.113, "beta": 108.54}, "sites": [["Li", "2e", 0, 0.0709, 0.25], ["Li", "2e", 0, 0.6469, 0.25], ["Li", "2f", 0.5, 0.8891, 0.25], ["Sb", "2f", 0.5, 0.3555, 0.25], ["O", "4g", 0.255, 0.1386, 0.0227], ["O", "4g", 0.2762, 0.3977, 0.5061]], "relaxed_in": "r²SCAN", "starting_structure": "a measured one from the Crystallography Open Database"}, "ground_state": {"method": "r²SCAN", "program": "dft", "energy_above_hull_meV_per_atom": 0, "magnetic_order": "none"}, "run_times": {"this_property": ["r²SCAN single point with band energies, 5 runs (16 atoms, 60 k-points): from 5 s (bands at 120 k-points) to 11 s (bands at 320 k-points) on 16 vCPUs (AMD EPYC), summing to 42 s.", "BoltzTraP2, band interpolation and Boltzmann transport (16 atoms, 7 bands, 648 irreducible k-points): 10 s on 4 vCPUs (Intel Xeon).", "Together these used 12 vCPU-minutes."]}}